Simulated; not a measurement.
{"fragment": "NH2NH", "formula": "H3N2", "covered_by": "NH*, 10 in the cell, or 9.1 a nm²", "face": "Ir(211)", "about": "Part of a network of reactions for the thermal atomic layer deposition of Ir on itself. The slab was cut from the crystal at rev-vdW-DF2's lattice (a = 3.859 Å), and is 8.5 Å thick, with its lowest 50% of atoms held. It has (111) terraces three atoms wide, between (100) steps. In rev-vdW-DF2's tests of this slab with Cl, CO and an adatom, a finer k-mesh than the energies' moved an energy of adsorption by up to 0.008 eV (0.4%), a wider cell (where the site was the same) by 0.009 eV (0.5%), and more held layers by 0.02 eV (1.2%), where the percentages are of those energies' mean size.", "method": "Plane-wave PAW DFT in our DFT code. rev-vdW-DF2 made the structures and vibrations, from starts that learned potentials proposed, and r²SCAN+rVV10, optB88-vdW and RPBE are single points on those structures. optB88-vdW is close kin to rev-vdW-DF2, so their agreement shows little. RPBE has no dispersion, so it binds large fragments too weakly, to the slab and to each other. A star marks what is adsorbed. Energies are electronic, with no zero-point energy unless they say so. PET-MAD ran with D3 dispersion. The slab is Ir72, with its lowest 36 atoms held, in a cell of 1.09 nm² by 25 Å, with a dipole correction. Its k-mesh is 2×2 shifted for structures and 3×3 shifted for energies, which are extrapolated from a Gaussian smearing of 0.2 eV. Each energy had a search for lower electronic states. rev-vdW-DF2's also tested for a magnet, and the other methods have spin only where it found one. In a bond or a structure the slab's atoms are marked (s) and the layer's (l), and z is from the slab's highest atom under the layer alone. Atoms count as bonded within 1.22 times the sum of their covalent radii plus 0.1 Å, and hollows of different stacking aren't told apart. Wavenumbers are with the slab held still, so by the reduced mass the stretch of a bond to one of its atoms is too low, by up to about half where that atom is much the lighter. The layer is held still too, so the stretch of a heavy atom's bond to one of its light atoms can be several times too low. The layer's copies are spectators, and whatever the equation names is added to them. Every structure has that same count, which stay whole on the slab but are arranged anew, and its energy is taken against the layer alone, as its own search arranged it, which needn't be the lowest way. What is added can squeeze the spectators into the rest of a small cell, which can cost more than on a wide face at this coverage. Only a metal atom that is added, bare or in a complex, may bond to spectators, and not if one of its ligands is their like. Any other bond to one counts as another species, and so as another step. Whether such a layer would form, or last at a process's temperature, isn't tested here.", "the_layer_alone_in_rev-vdW-DF2": {"copies_by_their_bonds": {"N to 3 Ir": 5, "N to 2 Ir": 5}}, "known_errors": ["Against 9 binding energies of H, O and small molecules on Ru, Rh and Ir, derived from measurements, the mean absolute error was 0.33 eV (29% of the mean size) in rev-vdW-DF2, 0.49 (43%) in r²SCAN+rVV10, 0.33 (29%) in optB88-vdW and 0.29 (25%) in RPBE. In rev-vdW-DF2, all of them were too strong. RPBE's error is mostly that of NH₃ and two alkanes, which it binds too weakly or not at all. In rev-vdW-DF2, 7 differences between them of over 0.2 eV (0.61 on average) were 25% off, and 100% had the right sign. So rev-vdW-DF2 missed our pass mark (0.2 eV and 25%, with differences under 50% off and 85% right in sign). Trends between faces are barely tested. No measured case had a halogen, a precursor or a large ligand, or was on Mo or a compound.", "That check is of clean faces. Among spectators only two values were checked, water's binding among O on Ru and CO's barrier to burning among O on Rh (with 0.44 of a layer, against the measured 0.5), and the mean absolute error was 0.18 eV (20% of the mean size) in rev-vdW-DF2, 0.33 (37%) in r²SCAN+rVV10, 0.18 (21%) in optB88-vdW and 0.27 (30%) in RPBE. These are too few for a pass.", "A lower arrangement may exist. A fragment that is no step's reactant has seldom had such a start.", "Of 161 random states and tops on covered faces, a search twice as long from another seed found one lower by over 0.1 eV for 29 (18%), by 1.12 eV at most, and only a higher one for 25. It found one for 1 of the 2 that had none.", "In 14 random cases with no spin in the narrower cells, VASP's r²SCAN+rVV10 gave the saddles' heights over their two ends within 0.008 eV of this program's on average (1.0% of their mean size), and 0.04 eV at worst."], "search": "The learned potential PET-MAD relaxed 68 starts, and then 32 changes to the lowest. Some were set aside, as a spectator broke up (15 starts); it bonded to a spectator (4 starts). Another learned potential relaxed the lowest again. DFT relaxed 5 of the proposed structures.", "reaction": "2 NH3(g) → NH2NH* + 1.5 H2(g)", "its_energy_eV": {"covered": {"rev-vdW-DF2": 1.34, "r²SCAN+rVV10": 1.31, "optB88-vdW": 1.3, "RPBE": 2.38, "range": "1.08 eV, 68% of their mean size (0.04 eV without RPBE)", "signs": "agree"}, "clean": {"rev-vdW-DF2": 0.06, "r²SCAN+rVV10": -0.01, "optB88-vdW": 0.1, "RPBE": 1.05}}, "rise_from_the_clean_face_eV": {"rev-vdW-DF2": 1.29, "r²SCAN+rVV10": 1.32, "optB88-vdW": 1.2, "RPBE": 1.33, "range": "0.13 eV, 10% of their mean size (0.12 eV without RPBE)", "signs": "agree"}, "in_rev-vdW-DF2": {"bonded": "N to 2 Ir", "bonded_on_the_clean_face": "N to 2 Ir; N to 1 Ir", "bonds_to_the_slab_Å": {"N1–Ir(s)": [2.05, 2.06]}, "own_bonds_Å": {"N1–H2": 1.03, "N1–N3": 1.44, "N3–H4": 1.03, "N3–H5": 1.03}, "bader_charge_e": -0.2, "bader_charges_e": {"N1": -0.62, "H2": 0.37, "N3": -0.66, "H4": 0.34, "H5": 0.37}, "work_function_eV": {"the_layer_alone": 3.67, "with_it": 3.65}, "wavenumbers_cm-1": "100 168 290 323 504 521 867 885 1094 1219 1399 1596 3216 3311 3343", "to_the_nearest_spectators_Å": ["N1–N(l) 2.76", "H5–N(l) 2.79", "N1–N(l) 2.81"], "structure_Å": "N1 0.00 0.00 1.40; H2 -0.42 -0.55 2.16; N3 0.90 0.93 2.03; H4 0.32 1.68 2.42; H5 1.45 1.34 1.27; Ir(s) 0.77 -1.24 -0.04; Ir(s) -1.35 0.59 -0.04; N(l) 1.70 -2.18 1.42; N(l) 1.62 4.05 0.61; N(l) -2.04 1.93 1.25"}, "run_times": ["a search for a fragment's layers with the learned potential PET-MAD (120 atoms): 3,368 s on 16 vCPUs (AMD EPYC).", "anneals by molecular dynamics, and relaxations with a learned potential, and not DFT (92 atoms): 101 s on one shared H100.", "relaxations with a learned potential, and not DFT, 2 runs (92 to 97 atoms): 1 to 2 s each on one shared H100.", "rev-vdW-DF2 relaxation of a slab in our DFT code, 10 runs (92 to 97 atoms): 107 to 434 s each on 16 vCPUs (AMD EPYC, Intel Xeon).", "rev-vdW-DF2 single point on a slab in our DFT code, with a search for lower electronic states, 3 runs (92 to 97 atoms): 28 to 492 s each on 16 vCPUs (AMD EPYC, Intel Xeon).", "a search for a fragment's poses with the learned potential PET-MAD (77 atoms): 147 s on 16 vCPUs (Intel Xeon).", "a search for a fragment's poses among spectators with the learned potential PET-MAD (97 atoms): 690 s on 16 vCPUs (Intel Xeon).", "r²SCAN+rVV10 single point on a slab in our DFT code, with a search for lower electronic states, 2 runs (92 to 97 atoms): 204 to 278 s each on 16 vCPUs (AMD EPYC).", "optB88-vdW single point on a slab in our DFT code, with a search for lower electronic states, 2 runs (92 to 97 atoms): 53 to 80 s each on 16 vCPUs (AMD EPYC).", "RPBE single point on a slab in our DFT code, with a search for lower electronic states, 2 runs (92 to 97 atoms): 33 to 59 s each on 16 vCPUs (AMD EPYC).", "rev-vdW-DF2 force constants of an adsorbate by finite differences in our DFT code (97 atoms): 745 s on 16 vCPUs (Intel Xeon)."]}